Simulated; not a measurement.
{"series": "On fluorinated bixbyite In₂O₃(111), with 3.4 F per nm², a reagent hands one H to one In atom, and leaves with one of the surface's halogen atoms", "what_changes": "the reagent", "about": "These values are gathered from the members' own records, and the series may have further members that aren't given here. A pair of members is compared in the methods that have both. The methods disagree on it if two put it in opposite orders, each by more than any stated margin, and it's otherwise too close to tell if one is within that margin. Signs are counted likewise. A percentage is null where the mean size is within the margin. Agreement between methods doesn't show that they're right.", "quantities": [{"quantity": "the barrier from the lowest earlier minimum on the surface to the saddle, in eV", "methods_and_checks": ["A model of a step in thermal atomic layer etching. Materials and reagents are varied systematically, so this pair needn't be a known or workable etch. A star marks what is bound to the surface. Each gas is the one written molecule, though some would condense or form dimers, as those of Al and Ga do strongly. Plane-wave PAW DFT on slabs in the DFT code, with no zero-point terms. A learned potential proposed the structures, r²SCAN+rVV10 converged them, and any other method is a single point on those. This sort missed our check against the temperatures at which chlorosilanes begin to exchange Cl for F on fluoride powders, which tests only an order. Over 14 cases, the path's highest point over the free reagent in r²SCAN+rVV10 put 16 of 22 like pairs (73%) in the measured order, where the mark was 75% and chance gives 50%. No other reagent or sort of surface was tested. Si(CH₃)₄, which doesn't react, lay above SiCl₄ on 5 of the 5 fluorides that have both values, where the mark was 5 of 6. No single step's measured barrier was found. RPBE has no dispersion term, so can put a state that dispersion binds, as it does a large adsorbed molecule, far too high. The methods' agreement is therefore also counted without it. A search with twice the effort and another seed led DFT to a highest saddle or a product over 0.1 eV lower in 8 of 28 repeated cases (by up to 1.19 eV), and to another sort of outcome in 3. On bare oxides alone, it found a lower one in 4 of 7. "], "members": [{"member": "AlH(CH₃)₂", "note": "F* + AlH(CH₃)₂ → H* + AlF(CH₃)₂. Al goes to a bridging F of the same In atom. In r²SCAN+rVV10 this path's own products lie 0.9 eV above the saddle. No path was converged up to one of its minima, so a higher saddle may lie there. In r²SCAN+rVV10 another proposed path, which wasn't followed, has a saddle 0.4 eV lower. Its own record lists a doubt. It counts from the gas bound at another site.", "HSE06-D3(BJ)": 1.2, "rev-vdW-DF2": 1.05, "RPBE": 1.01, "ωB97M-V": 1.19}, {"member": "SiHCl(CH₃)₂", "note": "F* + SiHCl(CH₃)₂ → H* + SiFCl(CH₃)₂. Si goes to a bridging F of the same In atom. No path was converged up to one of its minima, so a higher saddle may lie there. Its own record lists a doubt. It counts from the gas bound at another site. ", "r²SCAN+rVV10": 1.34, "HSE06-D3(BJ)": 1.32, "rev-vdW-DF2": 1.28, "RPBE": 1.39, "ωB97M-V": 1.37}]}, {"quantity": "the largest rise on the whole way from the reactants to the products, any desorption included, in eV", "methods_and_checks": ["A model of a step in thermal atomic layer etching. Materials and reagents are varied systematically, so this pair needn't be a known or workable etch. A star marks what is bound to the surface. Each gas is the one written molecule, though some would condense or form dimers, as those of Al and Ga do strongly. Plane-wave PAW DFT on slabs in the DFT code, with no zero-point terms. A learned potential proposed the structures, r²SCAN+rVV10 converged them, and any other method is a single point on those. This sort missed our check against the temperatures at which chlorosilanes begin to exchange Cl for F on fluoride powders, which tests only an order. Over 14 cases, the path's highest point over the free reagent in r²SCAN+rVV10 put 16 of 22 like pairs (73%) in the measured order, where the mark was 75% and chance gives 50%. No other reagent or sort of surface was tested. Si(CH₃)₄, which doesn't react, lay above SiCl₄ on 5 of the 5 fluorides that have both values, where the mark was 5 of 6. No single step's measured barrier was found. RPBE has no dispersion term, so can put a state that dispersion binds, as it does a large adsorbed molecule, far too high. The methods' agreement is therefore also counted without it. A search with twice the effort and another seed led DFT to a highest saddle or a product over 0.1 eV lower in 8 of 28 repeated cases (by up to 1.19 eV), and to another sort of outcome in 3. On bare oxides alone, it found a lower one in 4 of 7. "], "members": [{"member": "AlH(CH₃)₂", "note": "F* + AlH(CH₃)₂ → H* + AlF(CH₃)₂. Al goes to a bridging F of the same In atom. In r²SCAN+rVV10 this path's own products lie 0.9 eV above the saddle. No path was converged up to one of its minima, so a higher saddle may lie there. In r²SCAN+rVV10 another proposed path, which wasn't followed, has a saddle 0.4 eV lower. Its own record lists a doubt. It counts from the gas bound at another site.", "HSE06-D3(BJ)": 2.18, "rev-vdW-DF2": 1.7, "RPBE": 1.01, "ωB97M-V": 2.16}, {"member": "SiHCl(CH₃)₂", "note": "F* + SiHCl(CH₃)₂ → H* + SiFCl(CH₃)₂. Si goes to a bridging F of the same In atom. No path was converged up to one of its minima, so a higher saddle may lie there. Its own record lists a doubt. It counts from the gas bound at another site. ", "r²SCAN+rVV10": 1.34, "HSE06-D3(BJ)": 1.32, "rev-vdW-DF2": 1.28, "RPBE": 1.46, "ωB97M-V": 1.37}]}, {"quantity": "the saddle's energy from the gas, in eV", "methods_and_checks": ["A model of a step in thermal atomic layer etching. Materials and reagents are varied systematically, so this pair needn't be a known or workable etch. A star marks what is bound to the surface. Each gas is the one written molecule, though some would condense or form dimers, as those of Al and Ga do strongly. Plane-wave PAW DFT on slabs in the DFT code, with no zero-point terms. A learned potential proposed the structures, r²SCAN+rVV10 converged them, and any other method is a single point on those. This sort missed our check against the temperatures at which chlorosilanes begin to exchange Cl for F on fluoride powders, which tests only an order. Over 14 cases, the path's highest point over the free reagent in r²SCAN+rVV10 put 16 of 22 like pairs (73%) in the measured order, where the mark was 75% and chance gives 50%. No other reagent or sort of surface was tested. Si(CH₃)₄, which doesn't react, lay above SiCl₄ on 5 of the 5 fluorides that have both values, where the mark was 5 of 6. No single step's measured barrier was found. RPBE has no dispersion term, so can put a state that dispersion binds, as it does a large adsorbed molecule, far too high. The methods' agreement is therefore also counted without it. A search with twice the effort and another seed led DFT to a highest saddle or a product over 0.1 eV lower in 8 of 28 repeated cases (by up to 1.19 eV), and to another sort of outcome in 3. On bare oxides alone, it found a lower one in 4 of 7. "], "members": [{"member": "AlH(CH₃)₂", "note": "F* + AlH(CH₃)₂ → H* + AlF(CH₃)₂. Al goes to a bridging F of the same In atom. In r²SCAN+rVV10 this path's own products lie 0.9 eV above the saddle. No path was converged up to one of its minima, so a higher saddle may lie there. In r²SCAN+rVV10 another proposed path, which wasn't followed, has a saddle 0.4 eV lower. Its own record lists a doubt.", "r²SCAN+rVV10": -1.23, "HSE06-D3(BJ)": -1.38, "rev-vdW-DF2": -1.09, "RPBE": -0.38, "ωB97M-V": -1.23}, {"member": "SiHCl(CH₃)₂", "note": "F* + SiHCl(CH₃)₂ → H* + SiFCl(CH₃)₂. Si goes to a bridging F of the same In atom. No path was converged up to one of its minima, so a higher saddle may lie there. Its own record lists a doubt.", "r²SCAN+rVV10": 0.41, "HSE06-D3(BJ)": 0.31, "rev-vdW-DF2": 0.51, "RPBE": 1.46, "ωB97M-V": 0.45}], "agreement": {"margin": 0.03, "all methods but RPBE": {"on_each_member's_sign": {"agree": 2, "disagree": 0}, "on_each_pair's_order": {"agree": 1, "disagree": 0}}, "all methods": {"on_each_member's_sign": {"agree": 2, "disagree": 0}, "on_each_pair's_order": {"agree": 1, "disagree": 0}}, "HSE06-D3(BJ) against r²SCAN+rVV10": {"on_each_member's_sign": {"agree": 2, "disagree": 0}, "on_each_pair's_order": {"agree": 1, "disagree": 0}, "mean_difference": -0.125, "mean_absolute_difference_as_percent_of_the_mean_size": 15.2, "mean_absolute_difference_in_changes_between_members_as_percent_of_their_mean_size": 3.0}, "rev-vdW-DF2 against r²SCAN+rVV10": {"on_each_member's_sign": {"agree": 2, "disagree": 0}, "on_each_pair's_order": {"agree": 1, "disagree": 0}, "mean_difference": 0.12, "mean_absolute_difference_as_percent_of_the_mean_size": 14.6, "mean_absolute_difference_in_changes_between_members_as_percent_of_their_mean_size": 2.4}, "ωB97M-V against r²SCAN+rVV10": {"on_each_member's_sign": {"agree": 2, "disagree": 0}, "on_each_pair's_order": {"agree": 1, "disagree": 0}, "mean_difference": 0.02, "mean_absolute_difference_as_percent_of_the_mean_size": 2.4, "mean_absolute_difference_in_changes_between_members_as_percent_of_their_mean_size": 2.4}, "RPBE against r²SCAN+rVV10": {"on_each_member's_sign": {"agree": 2, "disagree": 0}, "on_each_pair's_order": {"agree": 1, "disagree": 0}, "mean_difference": 0.95, "mean_absolute_difference_as_percent_of_the_mean_size": 115.9, "mean_absolute_difference_in_changes_between_members_as_percent_of_their_mean_size": 12.2}}}, {"quantity": "the adsorption energy, in eV", "methods_and_checks": ["A model of a step in thermal atomic layer etching. Materials and reagents are varied systematically, so this pair needn't be a known or workable etch. A star marks what is bound to the surface. Each gas is the one written molecule, though some would condense or form dimers, as those of Al and Ga do strongly. Plane-wave PAW DFT on slabs in the DFT code, with no zero-point terms. A learned potential proposed the structures, r²SCAN+rVV10 converged them, and any other method is a single point on those. This sort missed our check against the temperatures at which chlorosilanes begin to exchange Cl for F on fluoride powders, which tests only an order. Over 14 cases, the path's highest point over the free reagent in r²SCAN+rVV10 put 16 of 22 like pairs (73%) in the measured order, where the mark was 75% and chance gives 50%. No other reagent or sort of surface was tested. Si(CH₃)₄, which doesn't react, lay above SiCl₄ on 5 of the 5 fluorides that have both values, where the mark was 5 of 6. No single step's measured barrier was found. RPBE has no dispersion term, so can put a state that dispersion binds, as it does a large adsorbed molecule, far too high. The methods' agreement is therefore also counted without it. A search with twice the effort and another seed led DFT to a highest saddle or a product over 0.1 eV lower in 8 of 28 repeated cases (by up to 1.19 eV), and to another sort of outcome in 3. On bare oxides alone, it found a lower one in 4 of 7. "], "members": [{"member": "AlH(CH₃)₂", "note": "F* + AlH(CH₃)₂ → H* + AlF(CH₃)₂. The gas is bound as an adduct, by its Al to the surface's F. Its own record lists a doubt.", "HSE06-D3(BJ)": -2.57, "rev-vdW-DF2": -2.13, "RPBE": -1.39, "ωB97M-V": -2.42}, {"member": "SiHCl(CH₃)₂", "note": "F* + SiHCl(CH₃)₂ → H* + SiFCl(CH₃)₂. Its own record lists a doubt.", "r²SCAN+rVV10": -0.93, "HSE06-D3(BJ)": -1.01, "rev-vdW-DF2": -0.77, "RPBE": 0.07, "ωB97M-V": -0.92}]}, {"quantity": "the reaction energy, in eV", "methods_and_checks": ["A model of a step in thermal atomic layer etching. Materials and reagents are varied systematically, so this pair needn't be a known or workable etch. A star marks what is bound to the surface. Each gas is the one written molecule, though some would condense or form dimers, as those of Al and Ga do strongly. Plane-wave PAW DFT on slabs in the DFT code, with no zero-point terms. A learned potential proposed the structures, r²SCAN+rVV10 converged them, and any other method is a single point on those. This sort missed our check against the temperatures at which chlorosilanes begin to exchange Cl for F on fluoride powders, which tests only an order. Over 14 cases, the path's highest point over the free reagent in r²SCAN+rVV10 put 16 of 22 like pairs (73%) in the measured order, where the mark was 75% and chance gives 50%. No other reagent or sort of surface was tested. Si(CH₃)₄, which doesn't react, lay above SiCl₄ on 5 of the 5 fluorides that have both values, where the mark was 5 of 6. No single step's measured barrier was found. RPBE has no dispersion term, so can put a state that dispersion binds, as it does a large adsorbed molecule, far too high. The methods' agreement is therefore also counted without it. A search with twice the effort and another seed led DFT to a highest saddle or a product over 0.1 eV lower in 8 of 28 repeated cases (by up to 1.19 eV), and to another sort of outcome in 3. On bare oxides alone, it found a lower one in 4 of 7. "], "members": [{"member": "AlH(CH₃)₂", "note": "F* + AlH(CH₃)₂ → H* + AlF(CH₃)₂. Its own record lists a doubt. ", "r²SCAN+rVV10": -0.29, "HSE06-D3(BJ)": -0.39, "rev-vdW-DF2": -0.43, "RPBE": -0.51, "ωB97M-V": -0.26}, {"member": "SiHCl(CH₃)₂", "note": "F* + SiHCl(CH₃)₂ → H* + SiFCl(CH₃)₂. Its own record lists a doubt. ", "r²SCAN+rVV10": 0.19, "HSE06-D3(BJ)": 0.11, "rev-vdW-DF2": 0.08, "RPBE": 0.04, "ωB97M-V": 0.21}], "agreement": {"margin": 0.03, "all methods but RPBE": {"on_each_member's_sign": {"agree": 2, "disagree": 0}, "on_each_pair's_order": {"agree": 1, "disagree": 0}}, "all methods": {"on_each_member's_sign": {"agree": 2, "disagree": 0}, "on_each_pair's_order": {"agree": 1, "disagree": 0}}, "HSE06-D3(BJ) against r²SCAN+rVV10": {"on_each_member's_sign": {"agree": 2, "disagree": 0}, "on_each_pair's_order": {"agree": 1, "disagree": 0}, "mean_difference": -0.09, "mean_absolute_difference_as_percent_of_the_mean_size": 37.5, "mean_absolute_difference_in_changes_between_members_as_percent_of_their_mean_size": 4.2}, "rev-vdW-DF2 against r²SCAN+rVV10": {"on_each_member's_sign": {"agree": 2, "disagree": 0}, "on_each_pair's_order": {"agree": 1, "disagree": 0}, "mean_difference": -0.125, "mean_absolute_difference_as_percent_of_the_mean_size": 52.1, "mean_absolute_difference_in_changes_between_members_as_percent_of_their_mean_size": 6.3}, "ωB97M-V against r²SCAN+rVV10": {"on_each_member's_sign": {"agree": 2, "disagree": 0}, "on_each_pair's_order": {"agree": 1, "disagree": 0}, "mean_difference": 0.025, "mean_absolute_difference_as_percent_of_the_mean_size": 10.4, "mean_absolute_difference_in_changes_between_members_as_percent_of_their_mean_size": 2.1}, "RPBE against r²SCAN+rVV10": {"on_each_member's_sign": {"agree": 2, "disagree": 0}, "on_each_pair's_order": {"agree": 1, "disagree": 0}, "mean_difference": -0.185, "mean_absolute_difference_as_percent_of_the_mean_size": 77.1, "mean_absolute_difference_in_changes_between_members_as_percent_of_their_mean_size": 14.6}}}]}